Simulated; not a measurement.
{"formula": "FePt6Ga", "space_group": "P4/mmm", "property": "relaxed structure and formation energy", "method": {"name": "r²SCAN", "program": "our DFT code", "known_error": "On magnetic metals in our tests, it missed measured formation enthalpies by 0.08 eV per atom and volumes by 2% on average. Its competing phases and elements may have used any of our builds. Put on one zero, their energies agreed within 0.13 meV per atom in nine of ten, but about one magnetic run in fifty ended in another state."}, "notes": ["A learned potential took the relaxation's first steps, and DFT finished it. No distortion of lower symmetry was looked for, except any that an order of spins or orbitals brings, so the crystal may be unstable against one.", "The values with spin–orbit coupling rest on a further run, with no atom moved and the spins started along c. All the others leave it out. In our tests on six compounds, our DFT code and VASP differed by 0.01 eV per atom on average in the coupling's effect on the formation energy.", "The hull is built from a list of measured and predicted phases of these elements, in the same method. Most of those were relaxed by a learned potential and then loosely by DFT, which in a few left the potential's cell as it was.", "In our tests the cohesive energies of 22 transition metals missed by 0.4 eV per atom on average, and a compound carries its elements' errors in proportion.", "The states at the Fermi level are averaged over about 0.1 eV.", "A label such as Pt1 counts that element's sites, in the structure's order.", "The formation energy is relative to ferromagnetic bcc Fe, fcc Pt and α-Ga.", "Our list of phases has no other structure of this formula, so none was compared.", "r²SCAN puts the magnetic metals Cr, Fe and Co too low in energy beside many of their compounds, so one that has been made can seem unstable, most of all where that element is among its competing phases. In our tests, the formation energies of CoSb, Co₂P, Zr₂Co, HfCo₂, FeGe, FeSi and Cr₃Si lay about 0.1 to 0.2 eV per atom above measured ones, but those of Pt's alloys with Cr or Fe (CrPt₃, FePt, FePt₃ and Fe₃Pt) lay about as far below.", "r²SCAN can give a metal moments that are too large, or that the real one lacks, and can choose the wrong order."], "structure": {"cell": {"a": 3.892, "c": 7.816}, "sites": [["Fe", "1a", 0, 0, 0], ["Pt", "1c", 0.5, 0.5, 0], ["Pt", "1d", 0.5, 0.5, 0.5], ["Pt", "4i", 0, 0.5, 0.2472], ["Ga", "1b", 0, 0, 0.5]], "relaxed_in": "r²SCAN", "before_relaxation": {"source": "a calculated one from the Alexandria database", "space_group": "P4/mmm", "cell": {"a": 3.929, "c": 7.872}, "sites": [["Fe", "1a", 0, 0, 0], ["Pt", "1c", 0.5, 0.5, 0], ["Pt", "1d", 0.5, 0.5, 0.5], ["Pt", "4i", 0, 0.5, 0.2455], ["Ga", "1b", 0, 0, 0.5]]}}, "values": {"formation_energy_eV_per_atom": -0.379, "energy_above_hull_meV_per_atom": 9, "cohesive_energy_eV_per_atom": 5.58, "band_gap_eV": 0.0, "states_at_fermi_level_per_eV_per_atom": 0.69, "unenhanced_sommerfeld_coefficient_mJ_per_K2_per_mol_of_atoms": 1.62, "density_g_per_cm3": 18.18, "volume_Å3_per_atom": 14.8, "magnetic_order": "antiferromagnetic", "kind_of_order_is_decided_in_this_method": true, "net_moment_μB_per_formula_unit": 0.0, "formation_energy_with_spin_orbit_eV_per_atom": -0.354, "band_gap_with_spin_orbit_eV": 0.0, "states_at_fermi_level_with_spin_orbit_per_eV_per_atom": 0.73, "dimensions_of_bonding": 3, "is_polar": false, "nearest_neighbours_Å": {"Fe–Pt": 2.74, "Pt–Pt": 2.74, "Pt–Ga": 2.75}, "neighbours": {"Fe": "12 Pt (8 at 2.74 and 4 at 2.75 Å) [cuboctahedron]", "Pt1": "8 Pt at 2.74 Å and 4 Fe at 2.75 Å [cuboctahedron]", "Pt2": "4 Ga at 2.75 Å and 8 Pt at 2.77 Å [cuboctahedron]", "Pt3": "2 Fe at 2.74 Å, 8 Pt (2 at 2.74, 4 at 2.75 and 2 at 2.77 Å) and 2 Ga at 2.77 Å [cuboctahedron]", "Ga": "12 Pt (4 at 2.75 and 8 at 2.77 Å) [cuboctahedron]"}, "shortest_distances_of_other_pairs_Å": {"Fe–Fe": 3.89, "Ga–Ga": 3.89, "Fe–Ga": 3.91}, "lowest_mixture_of_other_formulas": [{"formula": "FePt3", "space_group": "Pm-3m", "share_of_atoms": 0.5, "formation_energy_eV_per_atom": -0.297, "structure_is_from": "the Materials Project"}, {"formula": "Pt3Ga", "space_group": "P4/mbm", "share_of_atoms": 0.5, "formation_energy_eV_per_atom": -0.48, "structure_is_from": "the Materials Project"}], "energy_above_that_mixture_meV_per_atom": 9}, "run_times": {"relaxation_and_ground_state": ["The learned potential PET-OMat, first guess at the structure, which DFT may not use (8 atoms): 9 s on 4 vCPUs (AMD EPYC).", "Our DFT code, r²SCAN single point, 11 runs: from 7 s (8 atoms, 64 k-points, spin-polarised) to 40 s (8 atoms, 810 k-points, spin-polarised) on 4 vCPUs (AMD EPYC), summing to 3.3 min.", "Our DFT code, r²SCAN single point, 4 runs (16 atoms, spin-polarised): from 12 s (150 k-points, light settings) to 26 s (400 k-points) on 16 vCPUs (AMD EPYC), summing to 65 s.", "Our DFT code, r²SCAN relaxation, 2 runs (spin-polarised): 11 s (8 atoms, 300 k-points, 5 steps) and 25 s (16 atoms, 150 k-points, 4 steps) on 16 vCPUs (AMD EPYC).", "Our DFT code, r²SCAN single point with band energies (16 atoms, 400 k-points, bands at 164 k-points, spin-polarised): 52 s on 16 vCPUs (AMD EPYC).", "Our DFT code, r²SCAN single point with density of states (16 atoms, 72 k-points, 576-point k-mesh for the density of states, spin-polarised): 26 s on 16 vCPUs (AMD EPYC).", "Our DFT code, r²SCAN+SOC single point with density of states (16 atoms, 72 k-points, 576-point k-mesh for the density of states): 69 s on 16 vCPUs (AMD EPYC).", "Together these used 80 vCPU-minutes."]}}